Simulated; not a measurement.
{"material": "amorphous Ge₂₇As₂₀Te₅₃", "nominal_atomic_percent": {"As": 20.0, "Ge": 27.0, "Te": 53.0}, "how_its_cells_were_made": "A learned potential (a NEP) cooled 6 melts of about 100 atoms (starting temperature 1200 K) at 0.7 K/ps, under 0.3 GPa, and another, PET-MAD, annealed them. VASP, in r²SCAN+rVV10 without spin, then relaxed each glass's atoms and volume at 0 K. The melts were cooled under a load, which was chosen to bring six trial glasses near their measured densities. So fast a quench leaves more disorder than a real glass has, and the composition may really crystallise or unmix.", "cell": "Number 1 of 6. One cell's values scatter about the glass's.", "atoms_in_the_cell": {"As": 20, "Ge": 27, "Te": 53}, "structure": {"method": "A learned potential's quench, last relaxed in r²SCAN+rVV10 by our DFT code.", "cubic_cell_side_angstrom": 14.775, "positions_angstrom": {"As": [[4.92, 12.43, 12.47], [13.14, 11.81, 3.4], [2.03, 3.92, 0.74], [5.66, 13.74, 0.58], [14.03, 2.34, 13.27], [5.48, 1.27, 1.52], [6.6, 14.08, 13.08], [4.62, 7.16, 2.66], [6.28, 5.18, 10.64], [6.76, 11.45, 3.03], [5.4, 10.91, 9.23], [10.53, 2.47, 8.49], [7.82, 13.29, 1.77], [4.6, 4.65, 2.52], [13.98, 0.69, 11.41], [12.96, 11.1, 5.84], [6.66, 7.85, 8.63], [6.76, 5.97, 6.9], [6.15, 10.41, 11.55], [13.76, 3.48, 6.11]], "Ge": [[12.24, 13.79, 0.75], [13.92, 4.7, 3.03], [8.88, 8.81, 12.72], [12.15, 11.61, 14.24], [4.46, 13.04, 10.13], [8.88, 10.67, 3.99], [0.37, 8.65, 13.01], [1.79, 10.67, 10.65], [12.96, 2.03, 7.96], [0.48, 5.49, 6.62], [4.98, 1.11, 12.37], [1.69, 2.5, 13.45], [4.38, 5.8, 6.27], [11.99, 7.7, 7.41], [8.29, 7.8, 2.11], [0.37, 13.25, 3.33], [8.42, 9.28, 7.56], [1.73, 12.39, 6.9], [5.07, 3.63, 13.76], [0.66, 14.33, 5.79], [11.53, 1.17, 11.48], [7.22, 0.51, 3.1], [13.63, 4.35, 11.68], [2.78, 6.12, 14.52], [11.44, 4.23, 5.59], [0.97, 12.05, 14.71], [4.2, 14.75, 5.31]], "Te": [[2.57, 10.22, 13.19], [9.12, 2.28, 0.02], [10.44, 14.7, 13.62], [14.39, 4.93, 0.51], [6.9, 5.61, 3.31], [3.68, 7.98, 5.02], [9.77, 12.38, 5.72], [13.3, 14.26, 7.34], [0.89, 6.35, 4.16], [14.13, 2.18, 3.81], [7.29, 3.41, 12.23], [11.58, 6.95, 14.52], [0.05, 2.64, 9.71], [5.33, 6.37, 14.13], [9.26, 2.13, 2.74], [3.19, 3.76, 11.64], [8.37, 8.37, 5.11], [0.6, 10.14, 6.4], [2.2, 11.67, 2.3], [1.59, 6.24, 12.19], [2.44, 1.16, 6.9], [3.82, 3.74, 4.8], [10.24, 0.02, 9.49], [10.26, 1.91, 5.85], [14.6, 0.19, 1.25], [11.37, 13.76, 3.23], [2.09, 8.07, 1.3], [10.74, 9.46, 8.88], [6.54, 9.67, 1.09], [1.82, 13.13, 9.59], [9.61, 10.9, 14.63], [6.79, 3.85, 8.43], [7.63, 11.75, 7.44], [12.34, 12.62, 11.92], [8.63, 11.21, 11.37], [2.63, 0.07, 13.36], [14.23, 6.97, 8.52], [10.61, 9.71, 2.22], [13.92, 9.87, 0.36], [11.34, 5.29, 3.23], [14.17, 9.74, 10.78], [5.34, 0.6, 9.68], [3.37, 9.28, 9.09], [11.37, 8.01, 11.92], [6.66, 0.73, 5.63], [2.62, 5.16, 8.12], [8.32, 6.88, 10.37], [4.09, 12.21, 5.89], [10.39, 5.63, 7.49], [11.03, 3.71, 11.33], [8.96, 6.16, 0.08], [12.31, 8.68, 4.98], [3.36, 0.83, 2.95]]}}, "density": {"method": "The volume that VASP's r²SCAN+rVV10 gave after the learned potential's quench.", "known_error": "It was about 4% under the measured density in 32 chalcogenide glasses and films.", "g_per_cm3": 5.26}, "thermal_conductivity": {"method": "Calculated by the harmonic theory of Allen and Feldman, in r²SCAN+rVV10 without spin, by our plane-wave PAW DFT code. That relaxed the cell's atoms again at its volume, to 0.003 eV/Å, and found its force constants by perturbation theory, at 300 eV and Γ. They were interpolated to 4×4×4 wavevectors. The long-ranged forces of the Born charges are left out in this cell, where the filled and empty levels at that k-point, which may be a defect's, lie within 0.5 eV, and the levels there are smeared by 0.05 eV. A mode's diffusivity sums its couplings to the others by the heat flux, and we gave that sum's delta function a Gaussian's standard deviation of 0.32 meV, which is four spacings of the lower half of the modes. The modes have Bose–Einstein statistics, and the structure is frozen at every temperature. Anharmonicity, the long free paths of sound waves, any electrons' heat and a film's interfaces are left out.", "known_error": "It usually reads low, and it failed its check on changes. For about 35 chalcogenide glasses and films at room temperature, it gave a median of about 0.75 of the measured value, and 0.6 to 1.15 for eight in ten. Most bulk selenides read about 0.7, as did Ge₂Sb₂Te₅, the best-measured film, while one laboratory's films and two Te-rich glasses mostly read high. It followed the changes among bulk Ge–Ga–Se glasses, but among like tellurides it did worse than assuming none. Other temperatures are unchecked, and many such glasses soften or crystallise below 600 K.", "at_300_k_w_per_m_k": 0.135, "along_x_y_and_z_at_300_k_w_per_m_k": [0.134, 0.121, 0.151], "by_temperature_w_per_m_k": {"100 K": 0.126, "150 K": 0.132, "200 K": 0.134, "250 K": 0.135, "300 K": 0.135, "400 K": 0.136, "500 K": 0.136, "600 K": 0.136}}, "run_times": ["r²SCAN+rVV10 relaxation, perturbation theory and Allen–Feldman sums in our DFT code (100 atoms): 1,071 s on 16 vCPUs (AMD EPYC)."]}